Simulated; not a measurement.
{"formula": "Ti5O9", "space_group": "P-1", "property": "magnetic ground state among collinear orders", "method": {"name": "r²SCAN+U (U = 1.4 eV on Ti)", "program": "dft", "known_error": "On oxides and halides with a U in our tests, it told rightly whether a magnet has a net moment or is an antiferromagnet in 158 of 184, missed measured ordered moments by 0.3 μB on average, and gave an order to 10 of 11 that really have none. Its competing phases and elements may have used one too. Put on one zero, their energies agreed within 0.13 meV per atom in nine of ten, but about one magnetic run in fifty ended in another state."}, "notes": ["The moments are spins alone, and a site's is that within a sphere whose radius is about 0.4 of its atom's shortest bond.", "A label such as Ti1 counts that element's sites, in the structure's order.", "A U can give moments to a compound with one d electron that really has none, as it does the metal SrVO₃, and VO₂, whose ions really pair."], "caution": "Some of these results are doubtful; see the notes after them.", "structure": {"cell": {"a": 5.636, "b": 7.122, "c": 8.49, "alpha": 69.95, "beta": 75.2, "gamma": 71.5}, "sites": [["Ti", "1a", 0, 0, 0], ["Ti", "1c", 0, 0.5, 0], ["Ti", "2i", 0.269, 0.1769, 0.5775], ["Ti", "2i", 0.2775, 0.6747, 0.5829], ["Ti", "2i", 0.3544, 0.648, 0.2084], ["Ti", "2i", 0.3469, 0.1473, 0.2033], ["O", "2i", 0.0062, 0.6983, 0.7608], ["O", "2i", 0.0672, 0.6974, 0.4148], ["O", "2i", 0.0917, 0.6947, 0.0838], ["O", "2i", 0.2703, 0.9555, 0.1391], ["O", "2i", 0.2908, 0.9893, 0.7904], ["O", "2i", 0.3103, 0.9772, 0.4563], ["O", "2i", 0.3792, 0.3468, 0.9819], ["O", "2i", 0.4053, 0.3487, 0.3248], ["O", "2i", 0.423, 0.3618, 0.6323]], "relaxed_in": "r²SCAN+U (U = 1.4 eV on Ti)", "starting_structure": "a calculated one from the Open Quantum Materials Database"}, "values": {"magnetic_order": "antiferromagnetic", "kind_of_order_is_decided_in_this_method": true, "net_moment_μB_per_formula_unit": 0.0, "site_moments_μB": {"Ti1": [0.61, -0.61], "Ti2": [0.6, -0.6], "Ti4": [0.52, -0.52], "Ti5": [0.12, -0.12], "Ti6": [0.09, -0.09]}, "list_of_orders": [{"order": "the ground state's order (spins opposed in all of the Ti4–Ti4 pairs at 3.33 Å, none of the Ti2–Ti4 pairs at 3.45 Å, none of the Ti1–Ti2 pairs at 3.56 Å and all of the Ti4–Ti4 pairs at 4.67 Å)", "energy_meV_per_magnetic_atom": -2.7}, {"order": "parallel spins", "energy_meV_per_magnetic_atom": 0}, {"order": "spins opposed in all of the Ti4–Ti4 pairs at 3.33 Å, half of the Ti2–Ti4 pairs at 3.45 Å, none of the Ti1–Ti2 pairs at 3.56 Å and all of the Ti4–Ti4 pairs at 4.67 Å", "energy_meV_per_magnetic_atom": 0.5}]}, "ground_state": {"method": "r²SCAN+U", "program": "dft", "energy_above_hull_meV_per_atom": 2}, "notes_on_the_results": {"notes": ["By their coarse meshes of k-points, the list's energies can be several meV off.", "Spins are opposed in all of the Ti4–Ti4 pairs at 3.33 Å and in none of the Ti2–Ti4 pairs at 3.45 Å. The spins form (001) layers 1.3 to 3.3 Å apart, three up and three down.", "This is the lowest state found from 20 collinear starts. The list's distances and energies, per magnetic atom, are from rougher runs with fewer k-points, on the structure relaxed from parallel spins. With the full k-points, and relaxed only where that promised a gain, this state lies 2.8 meV per magnetic atom below parallel spins. Relaxing this order promised next to no gain, so its structure is the one to which the parallel start relaxed. The list leaves out further states, from +0.5 up. The atoms that count as magnetic here are 2/5 of the Ti.", "The electrons with a U may settle in several states, and this is the lowest that a search found in this cell."]}}